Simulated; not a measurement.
{"formula": "CaRhZn", "space_group": "Imma", "property": "optical response and colour of a metal", "method": {"name": "r²SCAN", "program": "dft", "known_error": "In our tests on 21 metals, its reflectance near 633 nm missed the measured one by 4 percentage points in the median, but by 19 to 28 in copper, TiN and AuAl₂, and in an earlier test by 38 in VN."}, "notes": ["The spectrum is that of independent particles, without local fields or spin–orbit coupling. The free electrons' damping isn't calculated, but taken as 0.1 eV. The transitions between bands are smeared by 0.1 eV, and their lifetimes, which would smooth peaks and dips, are left out.", "A reflectance is a flat surface's at normal incidence, and the colour is that of its mirror reflection in daylight. They and ε are means over polarisations. The film is free-standing and has that mean ε, and the sunlight is AM1.5G. The sphere is far smaller than the wavelength, and a value for a range is a mean over photon energy.", "The lowest plasmon is taken as the first energy at which ε₁ rises through zero with an ε₂ under 2, or under 5 if that zero is sharp. The strongest peak of energy loss can lie far higher. Over 8 eV ε₁ often grazes zero, so the plasmon can be many eV wide, and another zero could have counted. Its energy hasn't been tested against measurement."], "structure": {"cell": {"a": 5.274, "b": 5.67, "c": 7.19}, "sites": [["Ca", "4e", 0, 0.25, 0.6344], ["Rh", "4a", 0, 0, 0], ["Zn", "4c", 0.25, 0.25, 0.25]], "relaxed_in": "r²SCAN", "starting_structure": "a calculated one, made by putting other elements into a structure from the Materials Project or the Crystallography Open Database and relaxing it with the learned potential PET-OMat"}, "values": {"unscreened_plasma_energy_of_free_electrons_eV": 3.86, "least_unscreened_plasma_energy_over_polarisations_eV": 3.06, "polarisation_of_plasmon_and_onset": "along c", "lowest_plasmon_eV": 11.04, "interband_onset_eV": null, "reflectance_percent": {"450 nm": 48, "550 nm": 56, "633 nm": 59, "650 nm": 60}, "permittivity_at_633_nm": {"ε1": -6.8, "ε2": 16}, "interband_ε2": {"0.5 eV": 61, "0.75 eV": 52, "1 eV": 37, "1.25 eV": 29, "1.5 eV": 24, "2 eV": 16, "3 eV": 10, "5 eV": 4.3}, "plasmonic_quality_−ε1/ε2_at_633_nm": 0.42, "colour_CIELAB": {"L*": 80, "a*": 0, "b*": 7, "C*": 7}, "sunlight_absorbed_by_an_opaque_piece_percent": 39, "daylight_through_a_10_nm_film_percent": 31, "width_of_hyperbolic_range_eV": 0.0, "absorption_of_a_small_sphere_in_water_um2_per_um3": {"400 to 700 nm": 21, "700 to 1350 nm": 5.4}, "mean_interband_ε2_from_800_to_2500_nm": 39}, "ground_state": {"method": "r²SCAN", "program": "dft", "energy_above_hull_meV_per_atom": 0, "magnetic_order": "none"}, "notes_on_the_results": {"notes": ["The free electrons' plasma energy is 3.86 eV (4.2 along a, 3.1 along b and 4.2 along c). The plasmon is given for light polarised along c, where the crystal conducts best. That polarisation's ε₁ first rises through zero at 6.84 eV, but with an ε₂ of 2.6 that is too damped to count as a plasmon. With such a loss a zero counts only if its width is under a fifth of its energy, and this one's width is 2.38 eV. The lowest zero that is sharp, or has little loss, is the plasmon at 11.04 eV. By axis, the lowest plasmons are: none under 8 eV (a zero at 2.87 eV is too damped) along a, 6.02 eV (a zero at 0.34 eV is too damped) along b and none under 8 eV (a zero at 6.84 eV is too damped) along c.", "For light polarised along c, the ε₂ of the transitions between bands is already over 1 at 0.3 eV, the lowest energy that is looked at, so no onset is given. A clear window, in which it stays under 1 just above the plasmon, is looked for only where the plasmon lies under 5 eV.", "At 633 nm, by axis, ε is −1.4 + 14i along a, −7.3 + 17i along b and −12 + 18i along c. Depending on the polarisation, it reflects 50% along a, 61% along b and 67% along c, a contrast of 17 points.", "The absorption of a small sphere of it in water has no strong, clear peak between 0.5 and 5 eV, but rises to 107 μm² per μm³ by 5 eV. The sphere's plasmon needs ε₁ near −3.5 and a small ε₂.", "From 6.03 eV to 7.68 eV, ε₁ is negative for one polarisation and positive for another, and that is the widest of several such stretches. But to count as hyperbolic it has to be larger in size than ε₂ in both, and no such range is 0.05 eV wide. Within that stretch it comes nearest at 6.41 eV, where ε is −0.56 + 3.1i along a, 0.82 + 2.9i along b and −0.77 + 2.7i along c."]}, "run_times": {"this_property": ["r²SCAN single point with independent-particle optics (6 atoms, 8×8×8 k-mesh, 53 empty bands): 4.5 min on 4 vCPUs (AMD EPYC)."]}}